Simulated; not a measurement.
{"material": "amorphous Hf₄₈Sr₂₂La₂₀Ba₁₀ oxide", "nominal_atomic_percent": {"Ba": 3.88, "Hf": 18.6, "La": 7.75, "O": 61.24, "Sr": 8.53}, "how_its_cells_were_made": "The learned potential PET-MAD-S 1.6 cooled 6 melts of about 102 atoms (starting temperature 4400 to 4500 K) at 96 to 99 K/ps, with its pressure corrected to DFT's, to 45% of their starting temperature, and then to 300 K in a few ps. VASP, in r²SCAN+rVV10 without spin, then relaxed each glass's atoms and volume at 0 K. Springs kept the hot anions from pairing. So fast a quench leaves more disorder than a real glass has, and the composition may really crystallise or unmix.", "cell": "Number 2 of 6. One cell's values scatter about the glass's.", "atoms_in_the_cell": {"Ba": 4, "Hf": 19, "La": 8, "O": 62, "Sr": 8}, "structure": {"method": "A learned potential's quench, last relaxed in r²SCAN+rVV10 by our DFT code.", "cubic_cell_side_angstrom": 11.592, "positions_angstrom": {"Ba": [[1.81, 5.06, 8.16], [1.21, 8.88, 7.79], [10.68, 10.68, 10.98], [8.07, 4.65, 8.79]], "Hf": [[6.31, 1.02, 5.46], [3.03, 7.75, 10.53], [7.57, 2.01, 11.0], [10.31, 3.73, 0.98], [10.32, 5.92, 6.5], [5.28, 6.99, 8.49], [10.08, 9.04, 2.65], [8.56, 8.43, 8.94], [2.65, 0.2, 10.6], [6.77, 3.93, 2.57], [1.76, 3.09, 1.17], [6.43, 9.51, 3.22], [4.01, 7.35, 5.67], [4.69, 1.96, 8.27], [5.09, 10.17, 8.14], [1.29, 1.14, 7.15], [6.55, 4.33, 5.53], [9.58, 5.62, 3.4], [2.1, 9.71, 1.18]], "La": [[10.06, 2.64, 5.77], [8.52, 0.96, 2.54], [4.38, 1.0, 2.07], [0.55, 0.44, 3.04], [3.35, 10.86, 5.15], [7.71, 6.73, 0.36], [8.34, 0.23, 8.26], [6.0, 10.1, 11.4]], "O": [[5.92, 10.68, 4.82], [0.4, 3.82, 11.33], [5.37, 7.96, 4.18], [10.18, 0.99, 4.12], [4.6, 1.26, 4.34], [9.88, 10.81, 1.79], [7.58, 0.12, 10.84], [5.62, 8.48, 7.06], [8.83, 3.85, 2.46], [6.15, 5.19, 1.16], [9.78, 9.86, 8.2], [2.12, 9.69, 10.53], [7.05, 7.0, 9.57], [3.32, 10.19, 7.39], [7.22, 2.48, 4.24], [0.43, 6.8, 6.62], [1.0, 2.9, 6.42], [10.74, 1.06, 7.43], [6.47, 2.37, 1.23], [9.29, 1.99, 0.49], [1.09, 11.5, 5.61], [2.93, 4.61, 1.35], [2.64, 10.59, 2.88], [4.66, 8.76, 9.63], [5.95, 0.28, 7.39], [7.51, 5.49, 3.94], [4.4, 0.19, 9.5], [9.39, 8.25, 10.7], [8.24, 0.64, 6.01], [1.35, 7.05, 9.87], [9.8, 7.12, 4.75], [6.4, 11.15, 2.06], [3.48, 3.28, 8.94], [6.12, 2.69, 9.72], [3.03, 1.95, 0.07], [6.36, 8.45, 1.42], [9.23, 4.96, 11.28], [0.23, 8.83, 1.35], [10.72, 4.73, 4.84], [10.62, 4.52, 7.91], [8.94, 7.08, 7.51], [7.09, 9.82, 9.02], [11.11, 5.28, 2.09], [8.31, 9.42, 3.76], [8.79, 2.21, 9.39], [3.11, 5.9, 4.73], [3.03, 7.89, 0.9], [9.34, 7.22, 2.0], [5.73, 2.8, 6.6], [11.54, 2.44, 1.97], [4.26, 6.18, 10.05], [5.25, 4.23, 3.85], [5.86, 5.81, 6.77], [1.29, 0.77, 9.23], [3.3, 1.34, 6.86], [11.34, 9.45, 4.02], [2.6, 8.58, 5.25], [3.42, 7.03, 7.6], [2.39, 2.06, 2.85], [1.21, 11.49, 0.6], [8.38, 4.38, 6.27], [3.9, 10.83, 0.49]], "Sr": [[10.23, 10.68, 5.73], [11.1, 2.68, 9.39], [4.32, 6.3, 2.44], [3.14, 3.24, 4.88], [11.29, 6.7, 0.05], [4.5, 4.01, 11.07], [0.94, 7.14, 4.28], [7.51, 7.58, 5.52]]}}, "density": {"method": "The volume that VASP's r²SCAN+rVV10 gave after the learned potential's quench.", "known_error": "It was 4% from the measured density (root mean square) in 45 oxide glasses and dense films.", "g_per_cm3": 7.19}, "thermal_conductivity": {"method": "Calculated by the harmonic theory of Allen and Feldman, in r²SCAN+rVV10 without spin, by our plane-wave PAW DFT code. That relaxed the cell's atoms again at its volume, to 0.003 eV/Å, and found its force constants by perturbation theory, at 500 eV and Γ. They were interpolated to 4×4×4 wavevectors, with the long-ranged forces of the Born charges. A mode's diffusivity sums its couplings to the others by the heat flux, and we gave that sum's delta function a Gaussian's standard deviation of 0.86 meV, which is four spacings of the lower half of the modes. The modes have Bose–Einstein statistics, and the structure is frozen at every temperature. Anharmonicity, the long free paths of sound waves, any electrons' heat and a film's interfaces are left out.", "known_error": "It usually reads low, and it failed its check on films. For about 55 bulk oxide glasses at room temperature, it gave a median 0.8 of the measured value, and 0.65 to 1.1 for eight in ten. About a quarter of those were measured as diffusivities, which we multiplied by our own heat capacities. For 19 oxide and nitride films the median was 0.8 too, but that range was 0.5 to 1.6, and it predicted the changes between one laboratory's films no better than assuming none. In–Zn and In–Ga–Zn oxides read 0.45 to 0.75, and no oxide of Hf or Zr could be checked. Other temperatures are nearly unchecked, and the cold values can be much lower still, as Si₃N₄'s was at 100 K.", "at_300_k_w_per_m_k": 0.674, "along_x_y_and_z_at_300_k_w_per_m_k": [0.628, 0.658, 0.736], "by_temperature_w_per_m_k": {"100 K": 0.381, "150 K": 0.498, "200 K": 0.579, "250 K": 0.635, "300 K": 0.674, "400 K": 0.72, "500 K": 0.745, "600 K": 0.76}}, "dielectric_response": {"method": "Perturbation theory in r²SCAN+rVV10 by our DFT code, on a shifted 2×2×2 mesh, with the ions' part from the harmonic modes at Γ. One soft mode can dominate that part in a cell.", "known_error": "These weren't themselves checked against measurements. In 356 oxide cells both constants were a median 2% above those of a method in VASP, whose static constant erred by about 25% against measured oxides. That one was 1.6 to 1.8 times too high for five of nine films with much La or Zr, and only 0.4 to 0.6 of the four highest measured constants, those of Nb₂O₅, SrTa₂O₆, LaLuO₃ and a bismuth borate.", "electronic_dielectric_constant": 3.88, "static_dielectric_constant": 17.8, "mean_born_charges_e": {"Ba": 2.77, "Hf": 4.55, "La": 4.09, "O": -2.43, "Sr": 2.57}}, "run_times": ["r²SCAN+rVV10 relaxation, perturbation theory with a field and Allen–Feldman sums in our DFT code (101 atoms): 1,096 s on 16 vCPUs (AMD EPYC)."]}